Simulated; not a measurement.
{"formula": "YbBO3", "space_group": "R-3c", "property": "relaxed structure and formation energy", "method": {"name": "r²SCAN", "program": "our DFT code", "known_error": "On oxides and halides in our tests, it missed measured formation enthalpies by 0.07 eV per atom and volumes by 1% on average."}, "notes": ["A learned potential took the relaxation's first steps, and DFT finished it. No distortion of lower symmetry was looked for, except any that an order of spins or orbitals brings, so the crystal may be unstable against one.", "The values with spin–orbit coupling rest on a further run, with no atom moved and the spins started along c. All the others leave it out. In our tests on six compounds, our DFT code and VASP differed by 0.01 eV per atom on average in the coupling's effect on the formation energy.", "The hull is built from a list of measured and predicted phases of these elements, in the same method. Most of those were relaxed by a learned potential and then loosely by DFT, which in a few left the potential's cell as it was.", "The measured crystal that matches it was made under high pressure, and may be only metastable at normal pressure.", "The formation energy is relative to fcc Yb, α-rhombohedral B and O₂ molecules.", "A real form can lie above another if it is made at high pressure or temperature. DFT can also misrank two forms, as r²SCAN puts rutile above anatase, and hcp Co above bcc.", "r²SCAN binds trivalent Yb too weakly, by about 0.6 eV for each Yb atom beyond its usual error, and divalent YbCl₂ by 0.4, in our tests against measurement. It also puts Yb's filled 4f levels too high, which narrows the gap of a compound of divalent Yb or closes it.", "Beside the open 4f shell of trivalent Ce, Eu or Yb, the gap in r²SCAN usually opens at the 4f levels, and was 4 to 8 times too narrow in our tests on five oxides.", "r²SCAN can choose the wrong magnetic order, or give one to a crystal that really has none."], "caution": "Some of these results are doubtful; see the notes after them.", "structure": {"cell": {"a": 4.924, "c": 16.302}, "sites": [["Yb", "6b", 0, 0, 0], ["B", "6a", 0, 0, 0.25], ["O", "18e", 0.2798, 0, 0.25]], "relaxed_in": "r²SCAN", "before_relaxation": {"source": "a measured one from the Crystallography Open Database", "space_group": "R-3c", "cell": {"a": 4.921, "c": 16.305}, "sites": [["Yb", "6b", 0, 0, 0], ["B", "6a", 0, 0, 0.25], ["O", "18e", 0.2801, 0, 0.25]]}}, "values": {"formation_energy_eV_per_atom": -3.116, "energy_above_hull_meV_per_atom": 35, "cohesive_energy_eV_per_atom": 6.46, "band_gap_eV": 0.7, "gap_is_direct": false, "least_direct_gap_eV": 0.72, "density_g_per_cm3": 6.75, "volume_Å3_per_atom": 11.41, "magnetic_order": "ferromagnetic", "kind_of_order_is_decided_in_this_method": false, "net_moment_μB_per_formula_unit": 1.0, "formation_energy_with_spin_orbit_eV_per_atom": -3.139, "band_gap_with_spin_orbit_eV": 0.64, "dimensions_of_bonding": 3, "is_polar": false, "nearest_neighbours_Å": {"B–O": 1.38, "Yb–O": 2.25}, "neighbours": {"Yb": "6 O at 2.25 Å [YbO₆ octahedron]", "B": "3 O at 1.38 Å", "O": "1 B at 1.38 Å and 2 Yb at 2.25 Å"}, "shortest_distances_of_other_pairs_Å": {"Yb–Yb": 3.93}, "lowest_mixture_of_other_formulas": [{"formula": "Yb3B5O12", "space_group": "Pmna", "share_of_atoms": 0.8, "formation_energy_eV_per_atom": -2.999, "structure_is_from": "the Materials Project"}, {"formula": "Yb2O3", "space_group": "Ia-3", "share_of_atoms": 0.2, "formation_energy_eV_per_atom": -3.469, "structure_is_from": "the Materials Project"}], "energy_above_that_mixture_meV_per_atom": -23}, "measured": ["Measured at an unlisted temperature: a = 4.921 Å and c = 16.305 Å (Huppertz, Zeitschrift für Naturforschung B 56, 697, 2001; COD 7209473). That crystal was made under high pressure. The relaxed volume is 0.1% larger. In the measured cell, the relaxed fractional coordinates put every atom within 0.01 Å of its measured place.", "Measured on YbBO3 (P63/mcm): volume 10.53 Å³/atom (diffraction)."], "notes_on_the_results": {"notes": ["Through its 6 O, Yb shares corners with 6 Yb (Yb–O–Yb 122°) and 6 B. Through its 3 O, B shares corners with 6 Yb.", "The crystal lies 35 meV per atom above another structure of this formula, one built by analogy with a form of ErBO₃, in space group C2/c. That structure has a formation energy of −3.151 eV per atom and 10.5 Å³ per atom, and is listed with 30 atoms in its primitive cell. On its own mesh of k-points, that structure's gap is 0.8 eV in r²SCAN (a full calculation may find another magnetic order, and a gap that differs by about 1 eV).", "The relaxed crystal is itself among the listed phases, one from the Materials Project, and the Materials Project or the COD lists a sample in its space group.", "The magnetic order is undecided, since the lowest states are too close to rank with confidence.", "A distortion to a lower symmetry strains the crystal by up to 0.8% and shifts atoms by up to 0.02 Å, which is averaged out in the structure that is given.", "The band gap is indirect, from the zone-boundary point k = (0, 0.5, 1) to Γ. Both edges of the gap belong to the minority spin. The least direct gap within one spin lies at the zone-boundary point k = (0, 0.5, 1). Here k is in the reciprocal axes of the conventional cell."]}, "run_times": {"relaxation_and_ground_state": ["The learned potential PET-MAD, first guess at the structure, which DFT may not use (10 atoms): 15 s on 4 vCPUs (Intel Xeon).", "Our DFT code, r²SCAN single point, 12 runs: from 8 s (10 atoms, 245 k-points, light settings) to 43 s (10 atoms, 196 k-points, spin-polarised, light settings) on 4 vCPUs (AMD EPYC), summing to 5.5 min.", "Our DFT code, r²SCAN single point, 18 runs (spin-polarised): from 21 s (10 atoms, 800 k-points) to 23 min (20 atoms, 216 k-points) on 16 vCPUs (AMD EPYC), summing to 46 min.", "Our DFT code, r²SCAN relaxation, 5 runs (spin-polarised): from 53 s (10 atoms, 320 k-points, 8 steps) to 6.2 min (20 atoms, 100 k-points, 5 steps) on 16 vCPUs (AMD EPYC), summing to 18 min.", "Our DFT code, r²SCAN relaxation, 2 runs (20 atoms, spin-polarised): 3.5 min (256 k-points, 2 steps) and 11 min (90 k-points, 15 steps) on 32 vCPUs (AMD EPYC).", "Our DFT code, r²SCAN relaxation, with its SCF unconverged, 4 runs (20 atoms, spin-polarised): from 65 s (80 k-points) to 3.5 min (256 k-points) on 16 vCPUs (AMD EPYC), summing to 8.9 min.", "Our DFT code, r²SCAN single point with band energies, 2 runs (10 atoms, 320 k-points, spin-polarised): 59 s (bands at 40 k-points) and 2.2 min (bands at 298 k-points) on 16 vCPUs (AMD EPYC).", "Our DFT code, r²SCAN single point with band energies (10 atoms, 100 k-points, bands at 17 k-points, spin-polarised): 68 s on 4 vCPUs (AMD EPYC).", "Our DFT code, r²SCAN+SOC single point with band energies (10 atoms, 100 k-points, bands at 17 k-points): 1.8 min on 16 vCPUs (AMD EPYC).", "Together these used 29 vCPU-hours."]}}